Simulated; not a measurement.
{"formula": "SrAg2V4O12", "space_group": "P4/nbm", "property": "spin–orbit splittings at the band edges", "method": {"name": "r²SCAN with spin–orbit coupling", "program": "dft", "known_error": "In our tests on 11 semiconductors with no atom heavier than tellurium, r²SCAN's split-off energies were typically 5% under the measured ones (in Carrier and Wei, arXiv:cond-mat/0403409), while its gaps are usually too narrow, and its spin splittings have had only one test against measurement (Sakano et al., arXiv:1205.3005)."}, "notes": ["The bands, and so the gap, were made self-consistent with spin–orbit coupling, with no atom moved.", "The crystal has an inversion, which with time reversal keeps every level twofold, so no band's spins are split.", "The remaining notes are on the crystal's structure and ground state.", "r²SCAN puts Cu's and Ag's filled d levels too high, so such a compound's gap is typically 0.8 to 1.5 eV too narrow, and can close."], "values": {"r²SCAN_gap_without_the_coupling_eV": 2.18, "r²SCAN_gap_with_the_coupling_eV": 2.15, "valence_top_at": "Z", "conduction_bottom_at": "Z", "valence_spin_splitting_meV": 0, "valence_spin_splitting_coefficient_α_eV_Å": 0, "conduction_spin_splitting_meV": 0, "conduction_spin_splitting_coefficient_α_eV_Å": 0}, "structure": {"origin_choice": 2, "cell": {"a": 10.543, "c": 4.976}, "sites": [["Ag", "4e", 0, 0, 0], ["Sr", "2a", 0.25, 0.25, 0], ["V", "8l", 0.5332, 0.25, 0.5], ["O", "8m", 0.1336, 0.8664, 0.3458], ["O", "16n", 0.0529, 0.1796, 0.2652]], "relaxed_in": "r²SCAN", "starting_structure": "a calculated one from the Materials Project"}, "ground_state": {"method": "r²SCAN", "program": "dft", "energy_above_hull_meV_per_atom": 0, "magnetic_order": "none"}, "notes_on_the_results": {"notes": ["Without the coupling, neither edge is a threefold level that lies clear of the other bands, so no split-off energy is given."]}, "run_times": {"this_property": ["r²SCAN+SOC single point with band energies (38 atoms, 24 k-points, with a search for the band edges over many further k-points): 39 s on 16 vCPUs (AMD EPYC)."]}}